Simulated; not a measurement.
{"formula": "Na2AuAsI6", "space_group": "R3", "property": "electric field gradients and quadrupole couplings", "method": {"name": "r²SCAN+rVV10", "program": "dft", "known_error": "These runs use's own PAW data, which differ from the ground state's."}, "notes": ["The gradients are for atoms at rest. Vzz is the tensor's principal value of largest size. A coupling is the size of eQVzz/h, for the isotope's tabulated quadrupole moment Q (Stone, IAEA, INDC(NDS)-0833, 2021). A site's number counts its element's sites in the structure's order.", "Spin–orbit coupling is left out, which can move the gradients at and beside Au and I. In our tests it moved some heavy elements' by next to nothing, and Bi's in Bi₂Se₃ by over half.", "The remaining notes are on the crystal's structure and ground state.", "In our tests on compounds of Rh, Ir, Pd, Pt or Au with oxygen or a halogen, the gap in r²SCAN+rVV10 was typically 30 to 50% narrower than HSE06's, which may itself be too wide.", "With spin–orbit coupling a gap in r²SCAN+rVV10 is usually too narrow, so it needn't be nearer the real one than the gap without."], "values": {"sites": {"Na1": {"Vzz_1e21_V_per_m2": 0.185, "asymmetry": 0.0, "isotope": "23Na", "quadrupole_coupling_size_MHz": 0.465, "highest_NQR_line_MHz": 0.232}, "Na2": {"Vzz_1e21_V_per_m2": 0.105, "asymmetry": 0.0, "isotope": "23Na", "quadrupole_coupling_size_MHz": 0.264, "highest_NQR_line_MHz": 0.132}, "Au": {"Vzz_1e21_V_per_m2": 40.6, "asymmetry": 0.0, "Vzz_axis": "along c", "isotope": "197Au", "quadrupole_coupling_size_MHz": 538, "highest_NQR_line_MHz": 269}, "As": {"Vzz_1e21_V_per_m2": -0.84, "asymmetry": 0.0, "isotope": "75As", "quadrupole_coupling_size_MHz": 6.28, "highest_NQR_line_MHz": 3.14}, "I1": {"Vzz_1e21_V_per_m2": 32.1, "asymmetry": 0.79, "isotope": "127I", "quadrupole_coupling_size_MHz": 535, "highest_NQR_line_MHz": 146}, "I2": {"Vzz_1e21_V_per_m2": 60.3, "asymmetry": 0.15, "isotope": "127I", "quadrupole_coupling_size_MHz": 1004, "highest_NQR_line_MHz": 300}}}, "structure": {"cell": {"a": 7.719, "c": 20.526}, "sites": [["Na", "3a", 0, 0, 0], ["Na", "3a", 0, 0, 0.4812], ["Au", "3a", 0, 0, 0.2193], ["As", "3a", 0, 0, 0.7948], ["I", "9b", 0.0033, 0.6994, 0.89], ["I", "9b", 0.0511, 0.3478, 0.3886]], "relaxed_in": "r²SCAN+rVV10", "starting_structure": "a calculated one from the Alexandria database"}, "ground_state": {"method": "r²SCAN+rVV10", "program": "dft", "energy_above_hull_meV_per_atom": 62, "magnetic_order": "none"}, "notes_on_the_results": {"notes": ["By Löwdin's projections in the DFT code, Au's d orbitals hold 9.86 electrons, and dxy + dx²−y² − (dxz + dyz)/2 − dz² is 0.00, with z along the axis of Vzz. These counts move charge from anions to cations, so they compare only between sites with like neighbours, and to about 0.03 electron. A positive imbalance makes Vzz more positive, but uneven p orbitals, which aren't counted, often outweigh it.", "The gradient at Au is less sure than the known error says. Those of linear gold(I) were 11 to 38% too small, and those of square-planar gold(III) up to 1.9 mm/s off, most of all where the measured one is near zero."]}, "run_times": {"this_property": ["r²SCAN+rVV10 single point with electric field gradients (10 atoms, 5×5×5 k-mesh): 46 s on 4 vCPUs (Intel Xeon).", "r²SCAN+rVV10 single point (10 atoms, 5×5×5 k-mesh): 73 s on 4 vCPUs (Intel Xeon).", "Together these used 7.9 vCPU-minutes."]}}